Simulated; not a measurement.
{"material": "ZrO2 with Ce on 25% of the cation sites, stress-free", "series": ["ZrO2 with n Ce on cation sites, in a cell of 32 formula units, stress-free: the number n changes", "Fluorite oxides with 8 Ce on cation sites, in a cell of 32 formula units, stress-free: the host changes", "ZrO2 with 8 X on cation sites, in a cell of 32 formula units, stress-free: the element X changes"], "method": "Plane-wave PAW DFT in our DFT code, with static nuclei, in a neutral periodic cell of 32 formula units, Zr24Ce8O64. Structures were searched with the learned potential PET-MAD, which also proposed the steps, and relaxed on r²SCAN+rVV10's forces at the k-point (¼, ¼, ¼). Values in r²SCAN, PBEsol and LDA are each relaxed again in that functional, on its own lattice, and HSE06's are single points on the r²SCAN+rVV10 structures. Energies, gaps and charges are taken on four k-points that include Γ, after a search for lower electronic states, which also tries spin in the main method, and in the others if the gap is narrow. A gap is between the last filled and the first empty level there, a defect's included. The smooth cutoff is centred at 570 eV, or 510 eV in HSE06. The cell's edges are free and its angles held, but for the monoclinic phase's own. The polar phase's long axis is a, its polar and spacer layers alternate along b, and its polar axis is c. Space groups are those of the pure oxides. Each phase was tested for a plateau by relaxing its atoms further, towards 0.001 eV/Å, and then its cell if they moved, and any fall of over 0.5 meV per formula unit was kept. The cations are in one fixed quasi-random arrangement. Coordinations are Hoppe's effective ones, with their weighted bond lengths. The search for the tetragonal phase leans against forms in which Hf and Zr lose their eighth bond, and of two searches for a sevenfold phase, one that keeps it whole is preferred to one that half collapses. Two cells' levels are lined up by the mean electrostatic potential at their O atoms. There is no vibrational, surface or interface energy.", "known_errors": ["The checks against measurements give mean differences, for r²SCAN+rVV10 unless another method is named. Our marks were set beforehand. A value's is in brackets, and changes between compositions or stresses have to be within 50% of their size, with 80% going the right way.", "The polar phase's lattice constants, against measured ones of HfO2 with Ce, Y or Zr and of ZrO2: 0.6% off on 16 values (mark 1%). This met our marks.", "The HSE06 gap, against a film of Hf0.5Zr0.5O2: 6% too high on 1 value (mark 10%). This met our marks.", "The tetragonal phase's energy over the monoclinic's at 0 K, against the heats of that change in hot HfO2 and ZrO2: 28% too high on 2 values (mark 30%); the change is 98% off. This missed our marks.", "Whether the dopants with which one lab found a high remanent polarisation (Y, La, Sr, Ba, Nd, Sm and Er) favour polar over monoclinic HfO2, at 6.25%, more than those with a low one (Al, Ga, In, Mg, Co and Ni): 42 of 42 pairs go the right way. This met our marks. The order within either group wasn't tested.", "Which way HfO2's phases move with more Y, Sr, Ba, Mg or Ce, against experiment: 5 of 6 go the right way. This met our marks. The wrong one is Mg's.", "Other dopants weren't checked, nor the effects of vacancies or strain.", "VASP's r²SCAN+rVV10 differs by 6% on 23 energies (of 36 meV per formula unit on average).", "In undoped crystals, on 33 energies (of 47 meV per formula unit on average), the differences from the RPA are 6% for r²SCAN+rVV10, 33% for r²SCAN, 13% for PBEsol, 35% for LDA and 50% for HSE06.", "A doped cell's stress-free phases are searched twice, the second time harder. So a lower form may remain.", "Another quasi-random arrangement of the dopants changed 84 energies between phases by 24% on average, and 28 meV per formula unit at most."], "doubts": ["Some of these results are doubtful; see the notes after them."], "energy_over_the_polar_phase_meV_per_formula_unit": {"antipolar orthorhombic (Pbca)": {"r²SCAN+rVV10": 3.0, "r²SCAN": 6.1, "PBEsol": 6.6, "HSE06": 9.7, "methods_agree_on_the_sign": "yes among these, but the polar phase isn't kept in LDA"}, "tetragonal (P4₂/nmc)": {"r²SCAN+rVV10": -17.1, "r²SCAN": -10.1, "PBEsol": -19.5, "HSE06": -6.6, "methods_agree_on_the_sign": "yes among these, but the polar phase isn't kept in LDA"}}, "lowest_of_these": {"r²SCAN+rVV10": "tetragonal", "r²SCAN": "tetragonal", "PBEsol": "tetragonal", "HSE06": "tetragonal"}, "r²SCAN+rVV10_over_the_polar_phase_in_two_other_quasi_random_arrangements_searched_once_meV_per_formula_unit": [{"antipolar": 2.2, "tetragonal": -15.0}, {"antipolar": 2.9, "tetragonal": -12.2}], "changes": {"from": "ZrO2, stress-free", "the antipolar orthorhombic (Pbca) phase's energy over the polar phase's, in meV per formula unit": {"r²SCAN+rVV10": 16.8, "r²SCAN": 16.1, "PBEsol": 17.8, "HSE06": 17.1, "methods_agree_on_the_sign": "yes among these, but the polar phase isn't kept in LDA"}, "the tetragonal (P4₂/nmc) phase's energy over the polar phase's, in meV per formula unit": {"r²SCAN+rVV10": -43.9, "r²SCAN": -40.5, "PBEsol": -45.5, "HSE06": -38.3, "methods_agree_on_the_sign": "yes among these, but the polar phase isn't kept in LDA"}, "the polar phase's gap, in eV": {"r²SCAN+rVV10": -2.16, "r²SCAN": -2.19, "PBEsol": -1.89, "HSE06": -1.76, "methods_agree_on_the_sign": "yes among these, but the polar phase isn't kept in LDA"}, "the polar phase's last filled and first empty levels, in eV": {"HSE06": [0.04, -1.72]}}, "phases": {"polar orthorhombic (Pca2₁)": {"search": "PET-MAD relaxed 51 starts, of which 50 kept this phase, and r²SCAN+rVV10 refined 2.", "r²SCAN+rVV10": {"a_b_c_A": [5.328, 5.173, 5.196], "volume_per_cation_site_A3": 35.81, "by_element": {"Ce": {"coordination": 6.9, "bond_A": 2.284, "bader_charge_e": 2.41}, "Zr": {"coordination": 6.6, "bond_A": 2.153, "bader_charge_e": 2.69}, "O": {"coordination": 3.3, "bond_A": 2.177, "bader_charge_e": -1.31}}, "mean_anion_shifts_from_fluorite_A": {"tetragonal_along_a": 0.31, "polar_along_c": 0.209, "antipolar_along_c": 0.206}, "rms_shift_from_the_pure_phase_A": 0.19}, "r²SCAN": {"a_b_c_A": [5.348, 5.184, 5.207]}, "PBEsol": {"a_b_c_A": [5.303, 5.161, 5.184]}, "gap_eV": {"r²SCAN+rVV10": 2.24, "r²SCAN": 2.21, "PBEsol": 1.98, "HSE06": 3.76}}, "monoclinic (P2₁/c)": {"search": "PET-MAD relaxed 27 starts, of which 0 kept this phase, and r²SCAN+rVV10 refined 2.", "not_found": "In r²SCAN+rVV10 it distorted past our own limits for counting it as that phase. It ended 0.29 Å rms from the pure monoclinic phase, with 4 atoms over 0.7 Å from its sites, and 49% of the way to the tetragonal phase. That end lies at +1.9 meV per formula unit from the polar phase."}, "antipolar orthorhombic (Pbca)": {"search": "PET-MAD relaxed 51 starts, of which 51 kept this phase, and r²SCAN+rVV10 refined 2.", "r²SCAN+rVV10": {"a_b_c_A": [5.326, 5.156, 5.186], "volume_per_cation_site_A3": 35.61, "by_element": {"Ce": {"coordination": 6.8, "bond_A": 2.277, "bader_charge_e": 2.41}, "Zr": {"coordination": 6.8, "bond_A": 2.158, "bader_charge_e": 2.69}, "O": {"coordination": 3.4, "bond_A": 2.18, "bader_charge_e": -1.31}}}, "r²SCAN": {"a_b_c_A": [5.336, 5.169, 5.202]}, "PBEsol": {"a_b_c_A": [5.305, 5.148, 5.176]}, "LDA": {"a_b_c_A": [5.26, 5.117, 5.14]}, "gap_eV": {"r²SCAN+rVV10": 2.32, "r²SCAN": 2.28, "PBEsol": 2.04, "LDA": 2.08, "HSE06": 3.84}, "last_filled_and_first_empty_levels'_shifts_from_the_polar_phase_eV": {"HSE06": [-0.09, -0.01]}}, "tetragonal (P4₂/nmc)": {"search": "PET-MAD relaxed 51 starts, of which 51 kept this phase, and r²SCAN+rVV10 refined 2.", "r²SCAN+rVV10": {"a_b_c_A": [5.263, 5.17, 5.176], "volume_per_cation_site_A3": 35.22, "by_element": {"Ce": {"coordination": 7.7, "bond_A": 2.306, "bader_charge_e": 2.41}, "Zr": {"coordination": 6.7, "bond_A": 2.164, "bader_charge_e": 2.69}, "O": {"coordination": 3.4, "bond_A": 2.196, "bader_charge_e": -1.31}}, "rms_shift_from_the_pure_phase_A": 0.12, "share_of_Hf_and_Zr_with_eight_bonds_of_those_that_vacancies_allow": 1}, "r²SCAN": {"a_b_c_A": [5.294, 5.182, 5.189]}, "PBEsol": {"a_b_c_A": [5.232, 5.155, 5.161]}, "LDA": {"a_b_c_A": [5.168, 5.117, 5.121]}, "gap_eV": {"r²SCAN+rVV10": 2.46, "r²SCAN": 2.4, "PBEsol": 2.2, "LDA": 2.25, "HSE06": 3.95}, "last_filled_and_first_empty_levels'_shifts_from_the_polar_phase_eV": {"HSE06": [-0.15, 0.04]}}, "non-polar orthorhombic (Pbcn)": {"search": "PET-MAD relaxed 27 starts, of which 0 kept this phase, and r²SCAN+rVV10 refined 2.", "not_found": "In r²SCAN+rVV10 it relaxed to a structure nearer to the tetragonal phase. It ended 0.12 Å rms from the pure tetragonal phase, with 0 atoms over 0.7 Å from its sites, and 7% of the way to the polar phase. That end lies at -17.1 meV per formula unit from the polar phase."}}, "r²SCAN+rVV10_structure_of_the_polar_phase": {"cell_A": [[10.657, 0.0, 0.0], [0.0, 10.347, 0.0], [0.0, 0.0, 10.392]], "fractional_positions": {"Ce": "0.0146 0.0026 0.0033; 0.2394 0.4994 0.2567; 0.4883 0.2444 0.2488; 0.5033 0.5044 0.5105; 0.4926 0.7547 0.7587; 0.7437 0.4991 0.2579; 0.7483 0.4964 0.7608; 0.7550 0.7504 0.0087", "Zr": "0.0154 0.0067 0.4960; 0.9860 0.2443 0.2471; 0.9858 0.2434 0.7443; 0.0161 0.5114 0.9948; 0.0090 0.5089 0.5027; 0.9910 0.7415 0.2547; 0.9876 0.7457 0.7463; 0.2394 0.0070 0.2494; 0.2320 0.0110 0.7456; 0.2619 0.2412 0.9890; 0.2586 0.2408 0.4988; 0.2324 0.5114 0.7490; 0.2644 0.7417 0.0055; 0.2625 0.7500 0.5026; 0.5147 0.0115 0.9971; 0.5133 0.0071 0.4956; 0.4829 0.2380 0.7475; 0.5047 0.5025 0.9992; 0.4888 0.7438 0.2499; 0.7379 0.0069 0.2494; 0.7365 0.0124 0.7403; 0.7641 0.2394 0.9946; 0.7666 0.2352 0.4930; 0.7633 0.7466 0.5022", "O": "0.1412 0.1441 0.1269; 0.1109 0.1411 0.3737; 0.1345 0.1445 0.6237; 0.1165 0.1486 0.8689; 0.0662 0.4001 0.1611; 0.1527 0.3937 0.4280; 0.0699 0.4095 0.6745; 0.1743 0.4056 0.9176; 0.1332 0.6455 0.1235; 0.1113 0.6419 0.3825; 0.1360 0.6446 0.6259; 0.1140 0.6436 0.8736; 0.0833 0.9013 0.1833; 0.1829 0.9103 0.4263; 0.0706 0.9086 0.6701; 0.1828 0.9004 0.9137; 0.3822 0.0993 0.1182; 0.3607 0.1099 0.3772; 0.3855 0.1148 0.6200; 0.3627 0.1067 0.8689; 0.3247 0.3476 0.1440; 0.3887 0.3620 0.3972; 0.3250 0.3552 0.6572; 0.4228 0.3438 0.9095; 0.3904 0.6151 0.1257; 0.3619 0.6266 0.3786; 0.3742 0.6167 0.6325; 0.3569 0.6073 0.8828; 0.3242 0.8441 0.1793; 0.4324 0.8506 0.4206; 0.3214 0.8589 0.6655; 0.4236 0.8479 0.9382; 0.6420 0.1314 0.1165; 0.6178 0.1266 0.3729; 0.6390 0.1464 0.6209; 0.6101 0.1419 0.8703; 0.5680 0.4085 0.1636; 0.6512 0.3757 0.4140; 0.5756 0.3957 0.6802; 0.6696 0.3965 0.9350; 0.6286 0.6407 0.1314; 0.6166 0.6437 0.3789; 0.6396 0.6430 0.6266; 0.6098 0.6280 0.8832; 0.5845 0.8971 0.1586; 0.6821 0.9009 0.4136; 0.5768 0.9162 0.6572; 0.6618 0.9034 0.8959; 0.8853 0.1138 0.1273; 0.8659 0.1099 0.3721; 0.8883 0.1070 0.6200; 0.8582 0.1178 0.8657; 0.8244 0.3382 0.1568; 0.9083 0.3606 0.3996; 0.8346 0.3427 0.6461; 0.9178 0.3565 0.9025; 0.8940 0.6129 0.1299; 0.8683 0.6190 0.3842; 0.8922 0.6174 0.6262; 0.8751 0.6132 0.8802; 0.8404 0.8577 0.1740; 0.9327 0.8486 0.4234; 0.8199 0.8488 0.6682; 0.9212 0.8505 0.9059"}}, "notes_on_the_results": {"doubts": ["The cell that is listed as the polar phase is strongly distorted, and lies 29% of the way to the tetragonal phase. The other energies count from it.", "In LDA, the polar phase relaxed to a structure nearer to the tetragonal phase. It ended 0.13 Å rms from the pure tetragonal phase, with 0 atoms over 0.7 Å from its sites, and 9% of the way to the polar phase."]}, "run_times": ["one phase's search with PET-MAD, and its r²SCAN+rVV10 relaxations in our DFT code, 20 runs (96 atoms): 119 to 449 s each on 8 vCPUs (AMD EPYC, Intel Xeon).", "tighter r²SCAN+rVV10 relaxations of the phases in our DFT code, 9 runs (96 atoms): 48 to 198 s each on 8 vCPUs (AMD EPYC, Intel Xeon).", "r²SCAN+rVV10 single points in our DFT code, with a search for lower electronic states and Bader charges (96 atoms): 445 s on 16 vCPUs (AMD EPYC).", "the phases, bands and saddle relaxed again in r²SCAN, in our DFT code, with steps from PET-MAD (96 atoms): 645 s on 8 vCPUs (AMD EPYC).", "tighter r²SCAN relaxations of the phases in our DFT code (96 atoms): 184 s on 8 vCPUs (AMD EPYC).", "r²SCAN single points in our DFT code, with a search for lower electronic states (96 atoms): 242 s on 16 vCPUs (AMD EPYC).", "the phases, bands and saddle relaxed again in PBEsol, in our DFT code, with steps from PET-MAD (96 atoms): 589 s on 8 vCPUs (AMD EPYC).", "tighter PBEsol relaxations of the phases in our DFT code (96 atoms): 117 s on 8 vCPUs (AMD EPYC).", "PBEsol single points in our DFT code, with a search for lower electronic states (96 atoms): 159 s on 16 vCPUs (AMD EPYC).", "the phases, bands and saddle relaxed again in LDA, in our DFT code, with steps from PET-MAD (96 atoms): 248 s on 8 vCPUs (AMD EPYC).", "tighter LDA relaxations of the phases in our DFT code (96 atoms): 262 s on 8 vCPUs (Intel Xeon).", "LDA single points in our DFT code, with a search for lower electronic states (96 atoms): 39 s on 16 vCPUs (AMD EPYC).", "HSE06 single points in our DFT code, with a search for lower electronic states (96 atoms): 55 s on one H200.", "r²SCAN+rVV10 single points in our DFT code, with a search for lower electronic states, 2 runs (96 atoms): 104 to 119 s each on 16 vCPUs (AMD EPYC)."]}